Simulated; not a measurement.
{"formula": "Rb3Mn2SnCl9", "space_group": "P-3m1", "property": "altermagnetism and spin splitting", "method": {"name": "r²SCAN+U+rVV10 (U = 1.7 eV on Mn)", "program": "dft", "known_error": "Its classing of a given order agreed with a second analysis for all 137 antiferromagnets in our tests, so it is as sure as the calculated order and structure."}, "notes": ["In the calculated order, spins are opposed in all of the Mn–Mn pairs at 5.06 Å and in none at 7.31 Å. The real crystal's pattern can be another.", "The values leave out spin–orbit coupling.", "The remaining notes are on the crystal's structure and ground state.", "In our tests on five chlorides and bromides, the gap in r²SCAN with a U was up to 1.5 eV too narrow.", "r²SCAN+U+rVV10 can choose the wrong magnetic order, or give one to a crystal that really has none."], "structure": {"cell": {"a": 7.307, "c": 9.049}, "sites": [["Rb", "1a", 0, 0, 0], ["Rb", "2d", "1/3", "2/3", 0.3254], ["Mn", "2d", "1/3", "2/3", 0.8454], ["Sn", "1b", 0, 0, 0.5], ["Cl", "3e", 0.5, 0, 0], ["Cl", "6i", 0.174, 0.826, 0.6817]], "relaxed_in": "r²SCAN+U+rVV10 (U = 1.7 eV on Mn)", "starting_structure": "a calculated one from the Alexandria database"}, "values": {"is_altermagnet": false, "largest_spin_moment_within_a_sphere_μB": 4.44}, "ground_state": {"method": "r²SCAN+U+rVV10", "program": "dft", "energy_above_hull_meV_per_atom": 29, "magnetic_order": "antiferromagnetic"}, "notes_on_the_results": {"notes": ["It isn't an altermagnet, since an inversion takes one spin's atoms to the other's, which makes the two spins' bands the same at every k-point. None of the orders that were searched is one."]}}